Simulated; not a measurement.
{"material": "amorphous Al₆₁Si₃₉ oxide", "family": "silicate glasses and oxynitrides", "design": {"base": "Si", "second": "Al", "second_percent": 61, "third": null, "third_percent": 0, "fourth": null, "fourth_percent": 0, "nitrogen": 0}, "nominal_atomic_percent": {"Al": 22.63, "O": 62.89, "Si": 14.47}, "method": "One cell of this glass, which learned potentials quenched from the melt and DFT then relaxed. One cell's values scatter about the glass's. Springs kept the hot anions from pairing. So fast a quench leaves more disorder than a real glass has, and the composition may really crystallise or unmix. VASP then calculated the cells in r²SCAN+rVV10 at one k-point, without spin. A cell counts as relaxed if no force is over 0.15 eV/Å. A learned potential proposes how the ions follow a strain or a field, and directions in which it slides are pinned. That can leave one cell's modulus a fifth too high. The moduli are Voigt's averages, an upper bound. Neighbours are counted within 1.32 times the cation's usual distance to its three nearest anions, and their means are over the cations. The mean bond length averages each kind of bond's median. The formation energy is from the elements' crystals and molecules, whose runs had their own cutoff and k-meshes, with no correction. The electrons' responses are plain r²SCAN's. The spectrum is of independent electrons on a finer mesh, with the empty bands raised by HSE06's shift. Tauc's line is fitted where α is 30,000 to 200,000 per cm, and no gap is given where it ends well below the cells' lowest transitions. The index is at 633 nm, from ε∞ in a finite field, with that spectrum's dispersion.", "check_against_measurements": {"summary": "Against measurements on dense films and bulk glasses of oxides and oxynitrides, this method's mean error, and its root-mean-square error in a change, were: density 1% low and 5% (45 cases); Young's modulus 18% low and 21% (29 cases); index 1% high and 3% (34 cases); dielectric constant κ 3% low and 37% (76 cases); Tauc gap 13% low and 23% (31 cases, and 1 with no value). Over amorphous materials of all sorts, they were 1% high and 2% for 50 bond lengths, and 1% high and 13% for 53 coordination numbers. No formation energy or thermal conductivity was compared.", "properties": {"density": {"bar": "met", "least_change_taken_as_resolved": "12%"}, "Young's modulus": {"bar": "missed, with an error in a change of 21% (23% among films), against a bar of 11% and 64% for predicting no change", "least_change_taken_as_resolved": "26%"}, "refractive index": {"bar": "missed, with an error in a change of 4.1% among films, against a bar of 3.5% and 19% for predicting no change", "least_change_taken_as_resolved": "7%"}, "dielectric constant κ": {"bar": "missed, with an error in a change of 37% (45% among films), against a bar of 15% and 90% for predicting no change", "least_change_taken_as_resolved": "57%"}, "Tauc gap": {"bar": "missed, with an error in a change of 23%, against a bar of 9% and 39% for predicting no change", "least_change_taken_as_resolved": "26%"}, "mean bond length": {"bar": "missed, with an error in a change of 2.7% among films, against a bar of 2% and 22% for predicting no change", "least_change_taken_as_resolved": "4%"}, "mean coordination number": {"bar": "missed, with an error in a change of 13% (15% among films), against a bar of 10% and 69% for predicting no change", "least_change_taken_as_resolved": "17%"}}}, "atoms_in_the_cell": {"Al": 22, "O": 61, "Si": 14}, "density_g_per_cm3": 2.462, "youngs_modulus_gpa": 86.682, "mean_coordination": 4.167, "mean_bond_length_angstrom": 1.727, "formation_energy_ev_per_atom": -3.063, "static_dielectric_constant": 5.511, "refractive_index": 1.529, "tauc_gap_ev": 6.044, "bulk_modulus_gpa": 62.087, "shear_modulus_gpa": 34.199, "electronic_dielectric_constant": 2.308, "hse06_gap_between_levels_at_gamma_ev": 5.218, "failures": [], "structure_from_the_learned_potential": {"cubic_cell_side_angstrom": 10.962, "positions_angstrom": {"Al": [[6.3, 6.59, 2.154], [8.785, 0.716, 9.986], [3.151, 6.681, 10.002], [3.585, 5.255, 7.223], [8.336, 10.018, 7.341], [0.945, 7.203, 6.564], [5.998, 3.32, 2.121], [7.466, 7.611, 7.035], [0.494, 10.827, 8.845], [8.687, 5.927, 0.373], [4.529, 3.617, 9.348], [1.809, 10.274, 2.942], [5.488, 1.31, 10.757], [7.611, 3.61, 9.68], [0.315, 0.996, 0.873], [5.512, 9.576, 5.48], [10.021, 1.024, 3.264], [0.696, 1.842, 6.073], [3.327, 1.989, 1.908], [0.595, 9.805, 6.169], [9.551, 8.497, 9.511], [3.498, 8.391, 7.497]], "O": [[4.333, 8.086, 5.821], [2.432, 1.815, 5.646], [3.861, 4.943, 10.379], [6.035, 2.872, 10.016], [7.128, 0.461, 10.782], [0.115, 8.079, 5.247], [2.583, 4.175, 8.153], [4.301, 10.821, 5.448], [8.39, 8.447, 8.24], [7.719, 3.737, 7.986], [9.002, 8.849, 3.601], [10.745, 1.597, 4.656], [3.865, 2.042, 9.792], [7.55, 5.148, 10.338], [9.596, 9.791, 6.032], [0.139, 4.506, 9.368], [1.844, 8.703, 6.969], [6.75, 4.241, 5.729], [10.843, 9.249, 8.702], [3.026, 6.366, 1.202], [3.027, 3.704, 1.751], [8.534, 7.293, 5.705], [6.267, 8.932, 10.251], [4.427, 5.393, 5.481], [8.575, 0.426, 8.309], [0.599, 0.353, 7.112], [10.937, 6.5, 7.753], [6.791, 9.303, 6.66], [1.746, 10.318, 4.749], [3.619, 6.752, 8.223], [6.583, 6.241, 7.457], [4.465, 9.482, 8.37], [7.82, 6.885, 1.477], [8.443, 0.383, 3.274], [3.157, 7.015, 3.612], [5.376, 4.973, 1.527], [10.145, 2.092, 1.732], [6.249, 6.049, 3.815], [2.132, 10.812, 9.468], [5.059, 7.807, 2.012], [5.057, 4.279, 7.797], [0.316, 10.935, 2.318], [1.341, 2.254, 9.321], [0.377, 3.22, 7.046], [2.977, 0.78, 3.196], [9.833, 6.838, 10.163], [2.543, 8.983, 2.114], [8.778, 2.52, 10.516], [4.556, 10.782, 10.752], [9.7, 4.629, 1.028], [5.034, 1.972, 1.423], [10.572, 0.575, 10.31], [7.672, 3.109, 1.888], [1.454, 6.697, 9.965], [7.214, 9.6, 1.73], [2.348, 6.257, 6.027], [6.47, 9.669, 4.091], [8.821, 9.657, 10.628], [3.764, 8.201, 10.545], [2.085, 1.362, 0.688], [5.338, 3.49, 3.716]], "Si": [[0.139, 6.125, 9.314], [7.285, 9.786, 0.174], [6.65, 4.653, 7.278], [2.465, 1.295, 9.99], [4.696, 9.374, 9.975], [1.075, 3.58, 8.417], [9.055, 3.186, 1.088], [3.795, 4.929, 1.085], [5.768, 4.755, 4.59], [9.454, 8.406, 5.073], [2.986, 0.546, 4.899], [7.77, 9.89, 3.205], [3.487, 7.688, 2.12], [3.605, 6.788, 5.086]]}}, "structure_relaxed_by_dft": {"cubic_cell_side_angstrom": 10.98, "positions_angstrom": {"Al": [[6.322, 6.597, 2.144], [8.8, 0.719, 10.007], [3.16, 6.693, 10.017], [3.588, 5.267, 7.232], [8.358, 10.042, 7.357], [0.953, 7.215, 6.564], [6.007, 3.322, 2.127], [7.47, 7.64, 7.055], [0.492, 10.826, 8.866], [8.723, 5.932, 0.376], [4.507, 3.624, 9.344], [1.814, 10.293, 2.94], [5.494, 1.32, 10.77], [7.609, 3.615, 9.702], [0.313, 0.991, 0.875], [5.523, 9.6, 5.5], [10.036, 1.024, 3.269], [0.686, 1.831, 6.093], [3.332, 1.993, 1.906], [0.603, 9.82, 6.163], [9.56, 8.507, 9.54], [3.501, 8.403, 7.506]], "O": [[4.348, 8.107, 5.839], [2.422, 1.808, 5.667], [3.872, 4.959, 10.393], [6.029, 2.881, 10.017], [7.133, 0.468, 10.801], [0.111, 8.089, 5.254], [2.604, 4.169, 8.176], [4.303, 10.835, 5.444], [8.416, 8.465, 8.253], [7.725, 3.755, 8.007], [9.014, 8.873, 3.611], [10.756, 1.57, 4.675], [3.86, 2.055, 9.825], [7.577, 5.148, 10.374], [9.618, 9.8, 6.048], [0.14, 4.514, 9.38], [1.848, 8.718, 6.969], [6.763, 4.264, 5.741], [10.871, 9.245, 8.754], [3.042, 6.379, 1.206], [3.039, 3.709, 1.745], [8.533, 7.315, 5.72], [6.272, 8.955, 10.262], [4.442, 5.408, 5.49], [8.598, 0.429, 8.329], [0.595, 0.337, 7.133], [10.976, 6.504, 7.76], [6.806, 9.333, 6.682], [1.744, 10.333, 4.749], [3.616, 6.765, 8.234], [6.591, 6.263, 7.472], [4.465, 9.502, 8.375], [7.854, 6.887, 1.485], [8.455, 0.383, 3.257], [3.193, 7.04, 3.615], [5.392, 4.976, 1.526], [10.154, 2.082, 1.733], [6.253, 6.06, 3.808], [2.131, 10.834, 9.479], [5.083, 7.811, 1.994], [5.065, 4.301, 7.809], [0.316, 10.954, 2.324], [1.339, 2.264, 9.352], [0.382, 3.213, 7.065], [2.969, 0.791, 3.2], [9.85, 6.843, 10.171], [2.569, 9.008, 2.118], [8.778, 2.521, 10.539], [4.559, 10.809, 10.752], [9.726, 4.628, 1.032], [5.041, 1.979, 1.422], [10.587, 0.569, 10.33], [7.685, 3.114, 1.898], [1.462, 6.69, 9.991], [7.217, 9.611, 1.734], [2.364, 6.273, 6.032], [6.484, 9.687, 4.11], [8.823, 9.68, 10.644], [3.77, 8.216, 10.556], [2.084, 1.36, 0.695], [5.35, 3.497, 3.725]], "Si": [[0.144, 6.136, 9.326], [7.287, 9.809, 0.177], [6.657, 4.672, 7.293], [2.463, 1.299, 10.013], [4.7, 9.393, 9.982], [1.082, 3.583, 8.436], [9.069, 3.187, 1.092], [3.808, 4.94, 1.08], [5.779, 4.769, 4.598], [9.466, 8.418, 5.083], [2.985, 0.549, 4.905], [7.776, 9.908, 3.21], [3.509, 7.706, 2.116], [3.626, 6.808, 5.093]]}}, "run_times": ["melt and quench on the learned potential PET-MAD-S 1.6, 6 runs (97 atoms): 4,345 to 4,601 s each on 4 vCPUs (Intel Xeon).", "r²SCAN+rVV10 relaxation in VASP, 6 runs (97 atoms): 208 to 385 s each on 16 vCPUs (AMD EPYC, Intel Xeon).", "r²SCAN response to a field in VASP, 4 runs (97 atoms): 440 to 895 s each on 16 vCPUs (AMD EPYC, Intel Xeon).", "r²SCAN response to a field in VASP (again, by damped steps, as the Born charges had missed their sum rule) (97 atoms): 860 s on 16 vCPUs (AMD EPYC).", "r²SCAN+rVV10 force constants in VASP, 4 runs (97 atoms): 402 to 778 s each on 16 vCPUs (AMD EPYC).", "r²SCAN+rVV10 elastic constants in VASP, 6 runs (97 atoms): 532 to 1,003 s each on 16 vCPUs (AMD EPYC, Intel Xeon).", "HSE06 levels in VASP, 4 runs (97 atoms): 113 to 184 s each on 16 vCPUs (AMD EPYC, Intel Xeon).", "r²SCAN optical spectrum in VASP, 4 runs (97 atoms): 339 to 638 s each on 16 vCPUs (AMD EPYC)."]}